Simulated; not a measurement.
{"formula": "CuSO4", "space_group": "Pnma", "property": "lattice thermal conductivity", "of": {"temperature_K": 600}, "method": {"name": "the phonons' Boltzmann equation with three-phonon, four-phonon and isotope scattering but none by spins, and wave-like tunnelling between branches, on forces from r²SCAN", "program": "The DFT code, phono3py 4.13 and FourPhonon 1.3, with our own scripts for the force constants", "known_error": "In our test of r²SCAN near 300 K on 7 crystals with such strongly damped phonons, it was typically a factor of 1.4 from the measured value, and mostly too low. None of those was a metal or a magnet, or held hydrogen."}, "notes": ["The conductivity is a mean over directions, for the perfect lattice as it is at 0 K, whether or not that survives to this temperature.", "The force constants were fitted to the forces in 58 randomly displaced supercells, with Born charges found by perturbation theory with PBEsol+U, on the crystal as relaxed in that, with a U of 7 eV on Cu.", "The forces are those of the antiferromagnetic state that was calculated, at 0 K. Heat that the spins carry is left out, and so is their scattering of phonons. That scattering would lower the lattice's part, above all where the spins are disordered. In our test at 300 K, MnF₂, MnO and MnTe, and NiO and Fe₂O₃ with a U, came out at 0.7 to 1.4 times their measured conductivities, but Cr₂O₃ at 3.4 times.", "The strongest bonds set the cubic forces' share, which says little of a loosely held atom.", "The carriers' medians are weighted by the heat that each mode carries, and that of the free path needn't be the product of the other two. These medians follow whichever modes still carry the heat, so more scattering can raise them.", "Branches are counted from the lowest at each wavevector.", "The phonons' mesh has 315 wavevectors, and a listed mode's share of the heat is that of all its equivalent wavevectors together. The modes nearest Γ also stand for the longer waves that the mesh misses, so their shares, and those of the lowest frequencies, depend on the mesh. The four-phonon rates are sampled at random, so the lifetime and share of a mode that is scattered mostly that way can be far off.", "Tunnelling between branches is in the conductivity, and is left out of the shares of the heat and of the medians.", "The grains' walls are taken to scatter every phonon. The values by axis within one grain have the bulk crystal's tunnelling.", "An element's sites are numbered in the order in which the structure lists them.", "The heat capacity and the diffusivity too are the vibrations' alone.", "Wavevectors q are in the reciprocal axes of the conventional cell.", "The remaining notes are on the crystal's structure and ground state.", "r²SCAN can choose the wrong magnetic order, or give one to a crystal that really has none."], "caution": "Some of these results are doubtful; see the notes after them.", "structure": {"cell": {"a": 8.386, "b": 6.665, "c": 4.877}, "sites": [["Cu", "4a", 0, 0, 0], ["S", "4c", 0.1837, 0.25, 0.4471], ["O", "4c", 0.1305, 0.25, 0.7305], ["O", "4c", 0.3661, 0.25, 0.4333], ["O", "8d", 0.1334, 0.0652, 0.3059]], "relaxed_in": "r²SCAN", "starting_structure": "a measured one from the Crystallography Open Database"}, "values": {"conductivity_W_per_m_K": 1.5, "conductivity_by_axis_W_per_m_K": {"a": 1.7, "b": 1.5, "c": 1.3}, "isotopically_pure_conductivity_W_per_m_K": 1.5, "conductivity_in_100_nm_grains_W_per_m_K": 1.4, "conductivity_by_axis_within_one_100_nm_grain_W_per_m_K": {"a": 1.6, "b": 1.4, "c": 1.2}, "frequency_below_which_heat_is_carried_in_100_nm_grains_cm-1": {"50%": 68, "90%": 314}, "percent_of_heat_by_the_lowest_three_branches_in_100_nm_grains": 56, "lattice_thermal_diffusivity_mm2_per_s": 0.47, "isochoric_heat_capacity_MJ_per_m3_K": 3.14, "heat_carriers": {"median_free_path_nm": 4.2, "median_speed_km_per_s": 2.7, "median_lifetime_ps": 1.5, "percent_of_heat_capacity_that_carries_half_the_heat": 0.91}, "frequency_below_which_heat_is_carried_cm-1": {"50%": 64, "90%": 291}, "percent_of_heat_by_frequency_cm-1": {"0 to 100": 68, "100 to 200": 15, "200 to 300": 8, "300 to 400": 2, "400 to 500": 1, "500 to 600": 1, "600 to 700": 0, "700 to 800": 0, "800 to 900": 0, "900 to 1000": 2, "over 1000": 4}, "percent_of_heat_by_branch": {"1": 23, "2": 22, "3": 16, "4": 2, "5": 2, "6": 3, "7 to 72": 32}, "modes_that_carry_the_most_heat": [{"branch": 3, "at": "q = (1/5, 0, 0)", "equivalent_wavevectors": 2, "frequency_cm-1": 51, "speed_km_per_s": 6.1, "lifetime_ps": 5.0, "percent_of_heat": 3.9}, {"branch": 2, "at": "q = (0, 0, 1/9)", "equivalent_wavevectors": 2, "frequency_cm-1": 27, "speed_km_per_s": 3.5, "lifetime_ps": 14, "percent_of_heat": 3.5}, {"branch": 1, "at": "q = (0, 1/7, 1/9)", "equivalent_wavevectors": 4, "frequency_cm-1": 29, "speed_km_per_s": 2.7, "lifetime_ps": 12, "percent_of_heat": 2.9}, {"branch": 1, "at": "q = (1/5, 1/7, 0)", "equivalent_wavevectors": 4, "frequency_cm-1": 33, "speed_km_per_s": 3.1, "lifetime_ps": 9.0, "percent_of_heat": 2.9}, {"branch": 1, "at": "q = (1/5, 0, 1/9)", "equivalent_wavevectors": 4, "frequency_cm-1": 30, "speed_km_per_s": 2.9, "lifetime_ps": 10, "percent_of_heat": 2.8}, {"branch": 2, "at": "q = (1/5, 0, 0)", "equivalent_wavevectors": 2, "frequency_cm-1": 28, "speed_km_per_s": 3.2, "lifetime_ps": 13, "percent_of_heat": 2.8}, {"branch": 3, "at": "q = (1/5, 0, 1/9)", "equivalent_wavevectors": 4, "frequency_cm-1": 65, "speed_km_per_s": 5.3, "lifetime_ps": 2.8, "percent_of_heat": 2.7}, {"branch": 3, "at": "q = (0, 1/7, 0)", "equivalent_wavevectors": 2, "frequency_cm-1": 37, "speed_km_per_s": 5.0, "lifetime_ps": 5.2, "percent_of_heat": 2.3}], "heat_capacity_weighted_anharmonic_linewidth_percent_of_frequency": 7.0, "that_linewidth_without_four_phonon_scattering_percent": 4.0, "cubic_forces_at_classical_thermal_displacements_percent_of_harmonic": 20, "four_phonon_percent_of_heat_carrying_phonons_scattering": 32, "tunnelling_percent_of_conductivity": 38}, "ground_state": {"method": "r²SCAN", "program": "dft", "energy_above_hull_meV_per_atom": 0, "magnetic_order": "antiferromagnetic"}, "notes_on_the_results": {"notes": ["The conductivity would be 42% higher without four-phonon scattering, and unchanged in the relaxation-time approximation.", "Our own correction for the longest sound waves, which phono3py's mesh samples poorly, gives 9% of the conductivity.", "Tunnelling isn't calculated again for the mean values without four-phonon scattering, with one isotope of each element and in grains, but is held at 0.57 W/(m K).", "By the fitted force constants, the lowest optical mode at Γ is 73 cm⁻¹, with 95% of its kinetic energy on Cu; and the lowest mode of the waves that double the cell, at q = (1/2, 0, 0), is 56 cm⁻¹, moving the atoms mostly along b, with 52% of its kinetic energy on Cu, 33% on O (18% on O3) and 15% on S.", "At 600 K its phonons are strongly damped. Heat then also shifts their frequencies, which is left out, and can change the value by a third or more.", "A separate calculation of its harmonic spectrum, by frozen waves, found no imaginary mode at its own wavevectors.", "The remaining notes are on the crystal's structure and ground state.", "Without a U, the gap in r²SCAN of a compound with moments on an open d shell can be several times too narrow."]}, "run_times": {"this_property": ["Drawing of randomly displaced supercells: 2 s on 4 vCPUs (Intel Xeon).", "r²SCAN single point, 62 runs (spin-polarised): from 19 s (72 atoms, 2×2×2 k-mesh) to 2.4 min (120 atoms, 2×2×2 k-mesh) on 16 vCPUs, summing to 49 min.", "PBEsol+U single point, 4 runs (24 atoms, spin-polarised): from 11 s (24 k-points, light settings) to 23 s (36 k-points) on 4 vCPUs (AMD EPYC), summing to 65 s.", "PBEsol+U single point (24 atoms, 144 k-points, spin-polarised): 16 s on 16 vCPUs (AMD EPYC).", "PBEsol+U search for the lowest filling of the orbitals, 2 runs (24 atoms, 12 k-points, spin-polarised, light settings): 14 to 36 s each on 4 vCPUs (AMD EPYC).", "PBEsol+U relaxation (24 atoms, 36 k-points, spin-polarised, 7 steps): 15 s on 16 vCPUs (AMD EPYC).", "PBEsol+U single point with band energies, 3 runs (24 atoms, 144 k-points, spin-polarised): from 21 s (bands at 10 k-points) to 24 s (bands at 37 k-points) on 16 vCPUs (AMD EPYC), summing to 69 s.", "PBEsol+U DFPT permittivity and Born charges with their ground state (24 atoms, 60 k-points, 240-point k-mesh for the field's response in a reduced basis, spin-polarised): 7.5 min on 16 vCPUs (Intel Xeon).", "phono3py and FourPhonon, phonon Boltzmann transport with three-phonon scattering and randomly sampled four-phonon processes, after a fit of force constants to given forces (24 atoms, 315 three-phonon q-points): 4.9 min on 16 vCPUs (AMD EPYC).", "Together these used 17 vCPU-hours."]}}